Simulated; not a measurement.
{"formula": "Bi4Ti3O12", "space_group": "Aea2", "property": "band gap", "method": {"name": "HSE06, without phonons or spin–orbit coupling, but for the values that name the coupling", "program": "dft"}, "notes": ["The change that spin–orbit coupling makes to the gap is from HSE06 made self-consistent with it.", "HSE06's band edges weren't searched for again with the coupling, so its gap with that may really be narrower.", "Coordinates of k are in the reciprocal axes of the conventional cell.", "The remaining notes are on the crystal's structure and ground state.", "A crystal with this formula and space group has been made, but this one began from another, predicted structure, and needn't have the same arrangement of atoms."], "caution": "The crystal's structure or ground state is in some doubt; see the notes after the results.", "structure": {"cell": {"a": 33.125, "b": 5.444, "c": 5.53}, "sites": [["Bi", "8b", 0.0666, 0.0441, 0], ["Bi", "8b", 0.2118, 0.5064, 0.4657], ["Ti", "4a", 0, 0, 0.5583], ["Ti", "8b", 0.1281, 0.0224, 0.5563], ["O", "8b", 0.0044, 0.2405, 0.8503], ["O", "8b", 0.0589, 0.4882, 0.1072], ["O", "8b", 0.1158, 0.2561, 0.8342], ["O", "8b", 0.1177, 0.2716, 0.3359], ["O", "8b", 0.1814, 0.018, 0.5745], ["O", "8b", 0.2499, 0.2591, 0.259]], "relaxed_in": "r²SCAN", "starting_structure": "a calculated one from the Alexandria database"}, "values": {"band_gap_eV": 4.01, "gap_type": "indirect", "valence_top_at": "zone-boundary point k = (0, 0, 1)", "conduction_bottom_at": "Γ", "least_direct_gap_eV": 4.32, "least_direct_gap_at": "Γ", "band_gap_with_spin_orbit_eV": 3.55, "least_direct_gap_with_spin_orbit_eV": 3.97}, "measured": ["Measured: band gap 3.33 eV (orthorhombic layered perovskite (Aurivillius), powder, UV-vis diffuse reflectance spectroscopy)."], "ground_state": {"method": "r²SCAN", "program": "dft", "energy_above_hull_meV_per_atom": 14, "band_gap_eV": 2.96, "band_gap_with_spin_orbit_eV": 2.64, "magnetic_order": "none"}, "notes_on_the_results": {"notes": ["The remaining notes are on the crystal's structure and ground state.", "The crystal lies 14 meV per atom above another structure of this formula, one from the Materials Project in space group Pc.", "The ground state's band edges weren't searched for again with spin–orbit coupling, so its gap with that may be too wide."], "on_the_method": {"known_error": "In our tests on 35 oxides of early transition metals to which it gave over 4 eV, HSE06's gap was always wider than the measured one, mostly an edge of absorption, by 1.0 eV on average."}}, "run_times": {"this_property": ["HSE06 single point with band energies (38 atoms, 36 k-points, bands at 4 k-points): 86 s on 32 vCPUs (AMD EPYC).", "HSE06 single point with band energies (38 atoms, 15 k-points, bands at 2 k-points): 47 s on 16 vCPUs (AMD EPYC).", "HSE06+SOC single point with band energies (38 atoms, 15 k-points, bands at 2 k-points): 4.8 min on 32 vCPUs (AMD EPYC).", "Together these used 3.5 vCPU-hours."]}}